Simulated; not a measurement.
{"formula": "InSiSe3", "space_group": "P-31m", "property": "point defect", "of": {"defect": "N on Se's site"}, "method": {"name": "r²SCAN+rVV10 supercell at one k-point, searched from several starting structures in PBEsol, corrected for its size, and set against HSE06's band edges", "program": "VASP 6.6.1, with our DFT code for the band edges and the permittivity, and pydefect 0.10.1 for the correction", "known_error": "Twenty-four acceptors' levels were 0.26 eV from measured ones on average, and mostly too deep; formation energies were 0.5 eV off for Schottky and Frenkel pairs, nearly all in halides, and a like calculation of neutral oxygen vacancies was 0.8 eV off."}, "notes": ["Charges from +1 to −1 were calculated, in a supercell of 60 atoms whose images lie 11.3 Å apart. There, at one mean-value k-point, away from Γ, VASP relaxed eight defect structures with PBEsol, and then, with r²SCAN+rVV10, the best at each charge that the defect held. A relaxation stops, often at its first step in the second functional, once it is predicted to gain under 4 meV more in the first or 8 meV in the second, and that gain is counted. One that runs out of steps may have up to 50 meV left. The size correction (after Kumagai and Oba) uses a static permittivity of 6.4 to 16.7 by axis.", "N₂ is taken as no richer than at 1000 K and 1 bar, and all else is at 0 K.", "Only the nearest neighbours are listed, so longer bonds may be left out.", "The remaining notes are on the crystal's structure and ground state.", "The gap in r²SCAN+rVV10 is typically 20 to 30% too narrow, by our tests."], "caution": "Some of these results are doubtful; see the notes after them.", "structure": {"cell": {"a": 6.519, "c": 6.788}, "sites": [["In", "2c", "1/3", "2/3", 0], ["Si", "2e", 0, 0, 0.1677], ["Se", "6k", 0.3362, 0, 0.2608]], "relaxed_in": "r²SCAN+rVV10", "starting_structure": "a calculated one, made by putting other elements into a structure from the Materials Project or the Crystallography Open Database and relaxing it with the learned potential PET-OMat"}, "values": {"host_band_gap_eV": 1.64, "stable_charges": [1, -1], "transition_levels": [{"charges": "+1/-1", "above_valence_band_eV": 1.04, "below_conduction_band_eV": 0.6}], "formation_energy_with_fermi_level_at_valence_band_top_eV": {"+1": 2.24, "-1": 4.31}, "formation_energy_with_fermi_level_in_mid_gap_eV": 3.06, "growth_for_these_energies": {"favours_the_defect": "most", "chemical_potentials_from_elements_at_0_K_eV": {"N": -1.53, "Se": -0.21}, "in_equilibrium_with": ["solid SiSe₂ (structure by analogy)", "solid In₂Se₃ from the Materials Project", "solid Si₃N₄ from the Materials Project"]}}, "ground_state": {"method": "r²SCAN+rVV10", "program": "our DFT code", "energy_above_hull_meV_per_atom": 0, "magnetic_order": "none"}, "notes_on_the_results": {"notes": ["Aligned by the mean electrostatic potential, HSE06's valence-band top lies 0.25 eV below r²SCAN+rVV10's, and its conduction-band bottom 0.14 eV above r²SCAN+rVV10's, whose gap is 1.25 eV with the supercell's settings. Unless it is said below, a deep level stays put while those edges move, so its depth changes by that edge's shift.", "The level (+1/−1) takes more than one electron at once (negative U), and there the charge 0 lies 0.45 eV higher with its electron self-trapped (and its self-interaction taken out).", "At a charge of −1, it has 1 Si at 1.71 Å, where Se had 1 Si at 2.28 Å, and lies 0.6 Å off the site. At a charge of +1, it has 2 Si at 1.73 Å, where Se had 1 Si at 2.28 Å, and lies 1.7 Å off the site, and one Se atom has moved 0.8 Å towards the defect's site.", "These further numbers aren't settled. The distortion that traps the electron costs 0.41 eV, so that its light would peak at 1.08 eV.", "With the Fermi level at the valence-band top, the formation energy is 3.72 eV at a charge of 0. By these runs that charge is never stable."]}, "run_times": {"this_property": ["Our DFT code, r²SCAN single point, 2 runs (10 atoms): 7 s (4×4×4 k-mesh) and 15 s (192 k-points) on 4 vCPUs (Intel Xeon).", "Our DFT code, r²SCAN single point with band energies, 4 runs (10 atoms): from 7 s (4×4×4 k-mesh, bands at 15 k-points) to 13 s (4×4×4 k-mesh, bands at 55 k-points) on 4 vCPUs, summing to 40 s.", "Our DFT code, HSE06 single point with band energies (10 atoms, 4×4×4 k-mesh, bands at 3 k-points): 64 s on 16 vCPUs (AMD EPYC).", "Our DFT code, r²SCAN DFPT Γ-point phonons, permittivity and Born charges with their ground state (10 atoms, 4×4×4 k-mesh, 6×6×6 k-mesh for the density and further k-points of its own for the field's response): 80 s on 16 vCPUs (AMD EPYC).", "pydefect, finite-size charge corrections, 19 runs: 2 to 5 s each on 4 vCPUs (AMD EPYC), summing to 68 s.", "Its runs, timed or not, include those on the perfect crystal, and any on an element, but not those behind its hull of competing phases."]}}